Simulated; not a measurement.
{"formula": "Ba2Pd6SnGe", "space_group": "C2/m", "property": "Mössbauer parameters", "of": {"nucleus": "119Sn"}, "method": {"name": "r²SCAN", "program": "dft", "known_error": "In our tests its isomer shifts missed 27 measured ones by 0.12 mm/s on average, and its splittings were typically a quarter off, and too large for tin(II)."}, "notes": ["The parameters are for atoms at rest. Velocities are for the γ ray of 23.87 keV. The splitting has the sign of eQVzz, for the excited level's tabulated quadrupole moment Q of −132 mb (Stone, IAEA, INDC(NDS)-0833, 2021).", "The isomer shift is against CaSnO₃ or SnO₂, from the density at the nucleus by a straight line that is fitted to the measured shifts of 27 sites. How well it ranks similar crystals hasn't been tested.", "Spin–orbit coupling is left out, which can move the gradients at and beside Sn. In our tests it moved some heavy elements' by next to nothing, and Bi's in Bi₂Se₃ by over half."], "structure": {"cell": {"a": 12.344, "b": 5.759, "c": 8.411, "beta": 129.86}, "sites": [["Ba", "4i", 0.2475, 0, 0.7953], ["Pd", "4i", 0.2529, 0, 0.379], ["Pd", "8j", 0.0308, 0.2513, 0.2907], ["Sn", "2a", 0, 0, 0], ["Ge", "2d", 0, 0.5, 0.5]], "relaxed_in": "r²SCAN", "starting_structure": "a calculated one from the Alexandria database"}, "values": {"sites": {"Sn": {"isomer_shift_mm_per_s": 1.68, "quadrupole_splitting_mm_per_s": 1.51, "Vzz_1e21_V_per_m2": -18.2, "asymmetry": 0.08, "Vzz_axis": "at 38° to its shortest bond (to Pd)"}}}, "ground_state": {"method": "r²SCAN", "program": "dft", "energy_above_hull_meV_per_atom": 31, "magnetic_order": "none"}, "notes_on_the_results": {"notes": ["By Löwdin's projections, Sn's valence shell holds 1.33 s and 2.86 p electrons, of which the p orbital along the axis of Vzz holds 1.07 electrons, and the two across it 0.89 each on average. These counts move charge from anions to cations, so they compare only between sites with like neighbours, and to about 0.03 electron. In our tests an imbalance of under 0.2 electron followed the gradient poorly. In a few test crystals an s electron was worth about +3.6 mm/s of shift, and a p electron −0.4."]}, "run_times": {"this_property": ["r²SCAN single point with electric field gradients, 2 runs (10 atoms): 32 s (864 k-points) and 43 s (1,764 k-points) on 16 vCPUs (AMD EPYC).", "r²SCAN single point (10 atoms, 384 k-points): 23 s on 16 vCPUs (AMD EPYC).", "Together these used 26 vCPU-minutes."]}}